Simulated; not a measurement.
{"formula": "Ti8MnCu3", "space_group": "P4/mmm", "property": "electron–phonon coupling and superconductivity", "method": {"name": "An attempt at harmonic phonons and their coupling to the electrons by linear response in r²SCAN, without spin–orbit coupling, and then at the isotropic Eliashberg equations, with an assumed μ* of 0.13, the conventional value (arXiv:cond-mat/9604124), which we take at the phonons' root mean square energy", "program": "dft", "known_error": "In our tests on 39 superconductors it gave 0.3 to 5.5 times the measured transition temperature, and typically 1.3 times, on 20 its λ was typically 1.5 times the value inferred from experiment, and a few metals that hardly superconduct, or don't, got transitions of up to 12 K."}, "notes": ["The DFT code relaxed the crystal again in r²SCAN, where its volume is 2.9% smaller, its cell's proportions change by 8% and its atoms move by up to 0.35 Å. Linear response gave its harmonic phonons and their coupling to the electrons, on a mesh that stands for a supercell 12 Å wide. The electrons' smearing of 0.4 eV, with which the phonons were calculated, can hide a weak charge-density wave. For the sums over the Fermi surface, the phonons and their coupling were interpolated onto a much denser mesh.", "The remaining notes are on the crystal's structure and ground state.", "r²SCAN can give a metal moments that are too large, or that the real one lacks, and can choose the wrong order."], "caution": "Some of these results are doubtful; see the notes after them.", "values": {"electron_phonon_coupling_lambda": null, "superconducting_temperature_K": null}, "structure": {"cell": {"a": 2.909, "c": 21.93}, "sites": [["Ti", "2g", 0, 0, 0.1761], ["Ti", "2g", 0, 0, 0.3341], ["Ti", "2h", 0.5, 0.5, 0.0858], ["Ti", "2h", 0.5, 0.5, 0.4209], ["Mn", "1a", 0, 0, 0], ["Cu", "1b", 0, 0, 0.5], ["Cu", "2h", 0.5, 0.5, 0.2552]], "relaxed_in": "r²SCAN", "starting_structure": "a calculated one, made by putting other elements into a structure from the Materials Project or the Crystallography Open Database and relaxing it with the learned potential PET-OMat"}, "ground_state": {"method": "r²SCAN", "program": "dft", "energy_above_hull_meV_per_atom": 20, "magnetic_order": "ferrimagnetic", "kind_of_order_is_decided_in_this_method": false}, "notes_on_the_results": {"notes": ["No value is given. The ground state has moments, which a run in PBEsol didn't keep, and this calculation is of the crystal without them.", "The run's numbers follow all the same. They may be far off.", "Coupling: λ = 0.55, with 0.71 states per eV per atom at r²SCAN's Fermi level. The phonons that couple have a logarithmic mean of 16.2 meV and a root mean square of 21.4 meV, so λ⟨ω²⟩ = 252 meV². That product goes inversely as the mass of the atoms that move, so it weighs light atoms most, and compares the strength of scattering only between crystals of like masses. The highest phonon is 37.4 meV.", "Phonons under 19.8 meV give half of λ. By wavevector, the 40% of the zone that couples most strongly gives half. The three lowest of the 36 branches give 22%. By the atoms that move, Ti gives 0.34, Mn gives 0.06 and Cu gives 0.15.", "Transition: the isotropic Eliashberg equations give 1.8 K with an assumed repulsion of μ* = 0.13 at the phonons' root mean square energy, 2.9 K with 0.10 and 1.0 K with 0.16. McMillan's formula gives 2.1 K, and Allen and Dynes's 2.2 K.", "The anisotropic equations, which let the gap vary over the Fermi surface as it can in a clean crystal, and follow the density of states away from the Fermi level, give 2.4 K. At a quarter of that temperature, the middle 90% of the states at the Fermi level have gaps of 0.19 to 0.46 meV, a spread of 81% of their mean.", "The coupling makes the electrons 1 + λ = 1.55 times as heavy, and with that their heat capacity over the temperature is γ = 31.28 mJ/(mol K²) per formula unit. The bands alone give a plasma energy of E = 3.1 eV and a Fermi speed of v = 0.28 × 10⁶ m/s, in the mean over directions. Without defects, the London penetration depth is then ħc√(1 + λ)/E = 79 nm. Mitrović's fit gives a superconducting gap of Δ = 0.272 meV for the isotropic transition, and so a coherence length of ħv/(πΔ(1 + λ)) = 140 nm.", "With an eighth of the points on the mesh for the Fermi surface, λ comes out within 1%, and the transition within 0.1 K. The full mesh's density of states is within 3% of the converged one. The phonons' own mesh wasn't refined. At q = (0, 0, 0.5), q = (0.5, 0, 0.5) and q = (0.5, 0.5, 0.5) in the reciprocal axes of the cell that is given, where a distortion would double the primitive cell, the phonons are merely interpolated, so an instability there could be missed.", "The remaining notes are on the crystal's structure and ground state.", "The magnetic order is undecided, since the lowest states are too close to rank with confidence."]}, "run_times": {"this_property": ["r²SCAN single point, 2 runs (12 atoms): 8 s (64 k-points) and 42 s (576 k-points) on 4 vCPUs.", "r²SCAN relaxation (12 atoms, 196 k-points, 7 steps): 11 s on 16 vCPUs (Intel Xeon).", "r²SCAN DFPT electron–phonon coupling with its ground state, Boltzmann resistivity and Eliashberg equations (12 atoms, 432 k-points, 16-point q-mesh, 8,192-point fine k- and q-mesh): 25 min on 60 vCPUs (Intel Xeon).", "Together these used 25 vCPU-hours."]}}